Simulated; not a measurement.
{"formula": "MgGa2SiAs4", "space_group": "I-42m", "property": "Seebeck coefficient against doping and temperature", "of": {"carriers": "holes"}, "method": {"name": "Boltzmann equation at a constant relaxation time, on r²SCAN's bands with spin–orbit coupling", "program": "The DFT code and BoltzTraP2 26.3.1"}, "notes": ["BoltzTraP2 interpolated the bands from 227 k-points that symmetry leaves distinct, and misses further points near the edges by about 1 meV.", "Each mass is that of one parabolic band with as many holes and the same conductivity or Seebeck coefficient.", "The values without an axis are for grains of all orientations side by side.", "While one sign of carrier conducts, the coefficient depends on how the relaxation time changes with energy, and not on its length. The second set of values has scattering in proportion to the density of states, which in doped crystals missed measurements by more, nearly always falling short, and sometimes had the wrong sign.", "Doping only moves the Fermi level in the static crystal's bands, which is crude at 10²¹ per cm³. Phonon drag and polarons are left out, and whether the crystal can be so doped or so heated isn't calculated.", "The remaining notes are on the crystal's structure and ground state.", "The gap in r²SCAN is typically 20 to 30% too narrow, by our tests."], "caution": "Some of these results are doubtful; see the notes after them.", "values": {"net_doping_per_cm3": [1e+18, 1e+19, 1e+20, 1e+21], "seebeck_coefficient_microvolt_per_K": {"300 K": [439, 261, 127, 48], "600 K": [589, 394, 217, 94], "900 K": [663, 472, 283, 131]}, "seebeck_coefficient_with_scattering_by_density_of_states_microvolt_per_K": {"300 K": [303, 134, 57, 15], "600 K": [456, 265, 116, 29], "900 K": [512, 348, 172, 49]}, "seebeck_coefficient_by_axis_microvolt_per_K": {"a": {"300 K": [456, 272, 126, 48], "600 K": [591, 396, 216, 93], "900 K": [661, 470, 281, 128]}, "c": {"300 K": [414, 242, 128, 48], "600 K": [584, 390, 219, 96], "900 K": [666, 474, 286, 135]}}, "conductivity_over_relaxation_time_1e18_per_ohm_m_s": {"300 K": [0.06, 0.56, 5.1, 41], "600 K": [0.05, 0.5, 4.7, 40], "900 K": [0.045, 0.45, 4.3, 37]}, "conductivity_over_relaxation_time_by_axis_1e18_per_ohm_m_s": {"a": {"300 K": [0.053, 0.52, 5.0, 39], "600 K": [0.048, 0.48, 4.6, 38], "900 K": [0.043, 0.43, 4.2, 35]}, "c": {"300 K": [0.072, 0.65, 5.2, 45], "600 K": [0.054, 0.54, 5.0, 44], "900 K": [0.049, 0.48, 4.7, 41]}}, "undoped_seebeck_coefficient_microvolt_per_K": {"600 K": -589, "900 K": -395}, "undoped_seebeck_coefficient_with_scattering_by_density_of_states_microvolt_per_K": {"600 K": -892, "900 K": -620}, "undoped_seebeck_coefficient_by_axis_microvolt_per_K": {"a": {"600 K": -630, "900 K": -429}, "c": {"600 K": -500, "900 K": -318}}, "undoped_conductivity_over_relaxation_time_1e18_per_ohm_m_s": {"600 K": 7.6e-05, "900 K": 0.0064}, "undoped_conductivity_over_relaxation_time_by_axis_1e18_per_ohm_m_s": {"a": {"600 K": 7.9e-05, "900 K": 0.0067}, "c": {"600 K": 7e-05, "900 K": 0.0059}}, "undoped_carriers_of_each_sign_per_cm3": {"600 K": 340000000000000.0, "900 K": 3.3e+16}, "fermi_level_below_the_valence_band_top_eV": {"300 K": [-0.05, 0.01, 0.11, 0.31], "600 K": [-0.19, -0.07, 0.07, 0.29], "900 K": [-0.36, -0.18, 0.01, 0.26]}, "conductivity_mass_in_electron_masses": {"300 K": [0.47, 0.5, 0.56, 0.68], "600 K": [0.56, 0.57, 0.59, 0.7], "900 K": [0.63, 0.63, 0.65, 0.76]}, "seebeck_mass_in_electron_masses": {"300 K": [0.66, 0.74, 1.0, 1.6], "600 K": [1.0, 1.1, 1.2, 1.7], "900 K": [1.3, 1.3, 1.4, 1.7]}, "highest_power_factor_over_relaxation_time_1e10_W_per_m_K2_s": {"300 K": 9.7, "600 K": 35, "900 K": 64}, "doping_at_that_power_factor_per_cm3": {"300 K": 1e+21, "600 K": 1e+21, "900 K": 1e+21}, "seebeck_coefficient_at_that_power_factor_microvolt_per_K": {"300 K": 48, "600 K": 94, "900 K": 131}, "with_a_coefficient_of_at_least_100_microvolt_per_K": {"highest_power_factor_over_relaxation_time_1e10_W_per_m_K2_s": {"300 K": 8.7, "600 K": 35}, "doping_at_that_power_factor_per_cm3": {"300 K": 2e+20, "600 K": 8e+20}, "seebeck_coefficient_at_that_power_factor_microvolt_per_K": {"300 K": 100, "600 K": 101}}, "gap_of_these_bands_eV": 1.12}, "structure": {"cell": {"a": 5.769, "c": 11.111}, "sites": [["Mg", "2a", 0, 0, 0], ["Ga", "4d", 0, 0.5, 0.25], ["Si", "2b", 0, 0, 0.5], ["As", "8i", 0.2341, 0.2341, 0.3751]], "relaxed_in": "r²SCAN", "starting_structure": "a calculated one from the Alexandria database"}, "ground_state": {"method": "r²SCAN", "program": "dft", "energy_above_hull_meV_per_atom": 14, "magnetic_order": "none"}, "notes_on_the_results": {"notes": ["The bands have a gap of 1.12 eV, against a gap of 1.19 eV without spin–orbit coupling.", "Within 0.3 eV of their top, the valence bands have maxima at Γ (one valley) and at Γ (one valley, 0.07 eV lower).", "The undoped values hang on the gap, and the coefficient above all on the assumption that electrons and holes have the same relaxation time. At 600 and 900 K they hold only for a perfect crystal, since a real one's defects can outnumber so few carriers. At 600 K the coefficient can be tens of μV/K off, since the sums count no state over 18 kT from the Fermi level. At 300 K the gap is too wide for the sums to give them.", "The highest power factor is sought among the dopings of 10¹⁷ to 10²¹ per cm³ that give the coefficient the carriers' own sign, and leave the Fermi level within 0.5 eV of the gap. At 300, 600 and 900 K it is still rising at one of those limits. At 300 and 600 K its coefficient is under 100 μV/K in size, so the carriers' own conduction of heat would leave a poor thermoelectric."], "on_the_method": {"known_error": "In our only tests with gaps over 1 eV in r²SCAN, on three oxides and TiCoSb, whose gaps reach 2.2 eV, it fell short of all 14 measured coefficients, typically by a third."}}, "run_times": {"this_property": ["r²SCAN+SOC single point with band energies, 4 runs (8 atoms, 75 k-points): from 15 s (bands at 27 k-points) to 34 s (bands at 104 k-points) on 16 vCPUs (AMD EPYC), summing to 98 s.", "BoltzTraP2, band interpolation and Boltzmann transport (8 atoms, 14 bands, 227 irreducible k-points): 11 s on 4 vCPUs (AMD EPYC).", "BoltzTraP2, band interpolation and search for valleys (8 atoms, 14 bands, 227 irreducible k-points): 10 s on 4 vCPUs (AMD EPYC).", "Together these used 28 vCPU-minutes."]}}